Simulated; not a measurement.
{"film": "Mo", "face": "Mo(110)", "precursor": "MoCp(CO)2(NO)", "co_reactants": ["O2", "NH3"], "abbreviations": {"CpH": "cyclopentadiene, C5H6", "Cp": "cyclopentadienyl, C5H5"}, "about": "A calculated cycle of thermal atomic layer deposition (ALD), in growth on one face of the film itself, so it says nothing of nucleation on another material. Its values are calculated, and use a measurement only where they say so. The precursor and the process may never have been tried, and volatility wasn't calculated. * marks an adsorbed species, (g) a gas and (s) a solid. Formulas show which atoms are joined, and no multiple bonds.", "caveat": "In rev-vdW-DF2's tests of this slab with Cl, CO and an adatom, a finer k-mesh than the energies' moved an energy of adsorption by up to 0.03 eV (1.5%), a wider cell (where the site was the same) by 0.02 eV (0.8%), and more held layers by 0.02 eV (0.9%), where the percentages are of those energies' mean size. ", "series": ["Thermal ALD on Mo(110) with O2 and then NH3, in which the metal's precursor changes", "Thermal ALD on Mo(110) from MoCp(CO)2(NO), in which the co-reactant changes", "Thermal ALD from MoCp(CO)2(NO) and O2 and then NH3, in which the film or its face changes"], "conditions": "MoCp(CO)2(NO) at 10 Pa for 2 s, then O2 at 100 Pa for 10 s, then NH3 at 100 Pa for 10 s, each followed by 5 s in vacuum.", "method": {"slab": "The slab was cut from the crystal at rev-vdW-DF2's lattice (a = 3.149 Å), and is 6.7 Å thick, with its lowest 50% of atoms held.", "dft": "Plane-wave PAW DFT in our DFT code. Each adsorbed fragment and each step was calculated alone on a slab about 11 to 14 Å wide. Learned potentials proposed poses and paths, and rev-vdW-DF2 gave the structures and the adsorbates' harmonic vibrations. r²SCAN+rVV10, optB88-vdW and RPBE are single points on those. optB88-vdW is close kin to rev-vdW-DF2, so their agreement shows little. RPBE has no dispersion, and can leave a molecule unbound on those structures, which acts as a false barrier to its landing, so its kinetics means little for bulky precursors.", "network": "The steps were listed by rule: the loss of each ligand, the scissions of small fragments, chosen transfers of H and of ligands, and the ways to volatile products. A step outside that list may be faster. A metal complex or silane that any of our cycles doses is taken only in the pose in which it lands, even where a step makes it on the face. Some have a form that is lower by 0.2 to about 2 eV, so such a step can be far too slow. A larger ligand breaks down only by the one or two routes that a rough search with the learned potential PET-MAD found easiest, and takes H in one order. That choice matters: for one Ru precursor, adding other cycles' carbon fragments cut the growth 7 to 600 times, and the precursor's own deposition thousands of times.", "rates": "Harmonic transition-state theory, on the adsorbates' own modes less a saddle's lowest, with those under 50 cm⁻¹ raised to that, and ideal gases with their full entropy. There's no tunnelling, and equivalent paths count once. Diffusion and a molecule's landing in its adsorbed state are assumed to have no barrier. An atom joins or leaves a solid, with no barrier, as a bare adatom. On a flat face a lone one usually lies well above the solid, so the last ligand may leave more easily at a real step or island. A metal atom can also do so with one of the face's O, as at a kink, and in a further run with one halogen. Either can give etching, which may or may not be real. Where DFT's layers of a compound film's own elements, or of Al or Zn, gather into islands, atoms also pass straight between those and the solids, which can speed etching as well as growth, though a step's values are a lone adatom's. Other atoms first have to leave theirs.", "simulation": "Our own mean-field rate equations, with 15 sites a nm² and nothing fitted to measurements, ran from the clean face for up to 100 cycles. Residues can go on building up for thousands, so even a growth that isn't marked as still changing may later fall, or stop. By-products never return, one with a metal, Si or B but no C or H leaves no faster than its vapour pressure in that functional allows (where it isn't also a reactant, and the calculated solids and 100 Pa of O2 can make it up; RPBE's is often many powers of ten above the others', and can give false etching), and the face keeps its structure. In a cycle, residues stay on top and block the face, and a solid that their chemical potentials favour is only noted. The precursor was also run by itself, on the steps that all its cycles on this face share, and once more with its metal's carbides, nitrides, oxides and phosphides free to grow and one atomic layer of the film within reach. Any carbon of its own can also become graphite, with no barrier, in a third such run, and in no other. In those three its own O, and its N except on a nitride, are crowded as its other fragments are. No other solid has a surface of its own, so the model can miss the growth of an oxide that ends a real window. The cycles ended sooner only where they repeated exactly, or were very slow to integrate. Any others are marked as still changing if their deposit varied by over 5% plus 0.005 atoms a nm² in the last 30, unless they swing. A swing's mean can depend on the time steps. Bare foreign adatoms that are under 1e-20 a site name no solid, unless the face also holds islands of them, or bare carbon chains.", "crowding": "A fragment's binding weakens as in DFT's layers of it, or of one with the same two or more atoms other than H, and steeply beyond the densest, which a small cell can make too sharp for a large ligand. Any other, and NH3, is raised by the layer's spreading pressure times its van der Waals footprint, and if it's volatile by at most its binding. Any attraction in DFT's layers is left out, unless single atoms gather into islands. A gas with a calculated vapour pressure counts as volatile above 1e-4 Pa, a sharp switch that can itself start or stop the growth. Only this cycle's own layers lend their curves, so another cycle on this face may crowd the same fragment differently. A molecule that may lie on top of the layer takes almost no room, so one that evaporates slowly can pile up past a layer. A metal complex's saddle is raised as its reactants are, and any other by the mean of its two sides. There are no hydrogen bonds between unlike species, so NH3 and H2O are hindered too much. In 5678 of our rev-vdW-DF2 calculations of a fragment or a saddle in a layer of another, made after this rule was chosen, the mean rise was 0.52 eV, and 0.80 eV by this rule, whose mean error was 0.50 eV (77% of the rises' mean size). 40% of those layers were of O, CO, Cl or F, and 75% on pure metals. A full layer can jam, since a step's products need their whole size in it, which can give a false lack of growth. Growth can be very sensitive to those sizes: making one residue 7% smaller cut one cycle's a hundredfold, and giving fragments that differ only in H their own sizes, in place of one, moved some onsets by over 200 K, in several functionals alike. The model also assumes that H crowds only H, that bare metal atoms crowd only each other, that a co-reactant's own O, N, halogen, Si, B, Al or Zn species crowd only each other (but for O beside a halide or oxide precursor), and that all the rest crowd each other. In DFT's layers those groups do crowd each other. The assumption stands in for a real layer's defects and for reactions on top of it, so the groups' amounts can add up to more than a real face holds. One further run has a single group. Where a layer was calculated in two cells, and its lone fragment binds more strongly in the wider one than in the narrower, that gain is left out, as is any smaller repulsion."}, "checks_against_measurements": ["This model missed our pass mark against published processes (70% of each outcome right, and temperatures within 50 K, better than guessing their median and 75% in order). So did an earlier version, whose cases guided its changes. It ran at its own doses, on flat faces, and is fitted to no case, but wasn't built blind to any. Growth counted, self-limited or not, at any temperature that the paper tried, unless one foreign solid stayed favoured. The figures are rev-vdW-DF2's. Its new cases are too few for a pass. Of 6 processes that grew the metal, it grew it in 3, but all of those are just old cases with one more dose. In 6 that grew an oxide or a nitride, it grew no metal, but nothing else either. For 7 precursors, its temperatures of decomposition were a mean 219 K from the published ones (42% of the absolute temperature; +162 K with its sign), or 120 K (23%; +40 K) if their carbon can become graphite, against 85 K for guessing their median. Many of the published ones are only upper bounds, and one is disputed. On the old cases, which are no test of the changes, it grew the metal in 19 of the 24 that did (RPBE in 4, and rev-vdW-DF2 in 2 if every adsorbate crowds every other), and wrongly in 3 of the 11 that didn't. It was off by 78 K (16%; +58 K) in 18 lowest reported temperatures of growth, against 47 K for guessing, and by 267 K (50%; +255 K) in 8 of decomposition, or 126 K (24%; +37 K) with graphite, against 86 K. Temperatures outside 50 to 650 °C count as those ends, and without graphite 9 of the 15 precursors didn't decompose below 650 °C. Most of the processes that grew the metal burn the ligands of Ru, Rh or Ir, and none confirms the model's growth from a chloride, or of a silicide or an aluminide.", "Against the tabulated enthalpies of 26 whole reactions of 12 precursors (halides, carbonyls and RuO₄), for each molecule of precursor, the mean absolute error was 1.57 eV (47% of the mean size) in rev-vdW-DF2, 1.59 (47%) in r²SCAN+rVV10, 1.94 (57%) in optB88-vdW and 1.76 (52%) in RPBE. Every one was too far uphill in every method, so the methods' spread doesn't show this error. VASP repeated three of them in all but RPBE, and was a further 0.05 to 0.36 eV uphill (2% to 13% of the error). In rev-vdW-DF2, 93 differences between them of over 0.3 eV (5.1 on average) were 15% off, and 95% had the right sign. So rev-vdW-DF2 missed our pass mark (0.5 eV and 15%). For 3 that burn two precursors' ligands, the mean absolute error was 5.53 eV (8.9% of the mean size) in rev-vdW-DF2, 4.46 (7.1%) in r²SCAN+rVV10, 5.67 (9.1%) in optB88-vdW and 4.88 (7.8%) in RPBE. So rev-vdW-DF2 missed our pass mark (the same).", "Against 15 barriers of small molecules on Ru, Rh, Ir and NiAl, derived from measurements (three are those of functionals that match molecular beams, one of them RPBE), the mean absolute error was 0.41 eV (46% of the mean size) in rev-vdW-DF2, 0.50 (55%) in r²SCAN+rVV10, 0.35 (39%) in optB88-vdW and 0.16 (18%) in RPBE. On average rev-vdW-DF2 put the 7 from the gas 0.56 eV (77%) too low, the 5 splittings on the surface 0.29 eV (31%) too low and the 3 recombinations 0.28 eV (22%) too high. In rev-vdW-DF2, 29 differences between them of over 0.2 eV (0.87 on average) were 58% off, and 86% had the right sign. So rev-vdW-DF2 missed our pass mark (0.2 eV and 25%, with differences under 50% off and 85% right in sign). RPBE met it. Trends between faces are barely tested. No measured case had a halogen, a precursor or a large ligand, or was on Mo or a silicide.", "Against 9 binding energies of H, O and small molecules on Ru, Rh and Ir, derived from measurements, the mean absolute error was 0.33 eV (29% of the mean size) in rev-vdW-DF2, 0.49 (43%) in r²SCAN+rVV10, 0.33 (29%) in optB88-vdW and 0.29 (25%) in RPBE. In rev-vdW-DF2, all of them were too strong. RPBE's error is mostly that of NH₃ and two alkanes, which it binds too weakly or not at all. In rev-vdW-DF2, 7 differences between them of over 0.2 eV (0.61 on average) were 25% off, and 100% had the right sign. So rev-vdW-DF2 missed our pass mark (0.2 eV and 25%, with differences under 50% off and 85% right in sign). Trends between faces are barely tested. No measured case had a halogen, a precursor or a large ligand, or was on Mo or a compound."], "this_network": {"fragments": 106, "steps": {"with a saddle": 179, "with no saddle on their lowest proposed path": 4, "with an estimated top": 10}, "layers": 18}, "how_steps_are_given": "Each functional's list is the reaction energy and the barrier (electronic, in eV), and log10 of the rate constant per second at 200, 300 and 400 °C. All are for the bare face, and count from reactants that lie apart, so crowding changes them. A rate is the constant times each reactant's coverage, and a landing's is for one site at its dose's pressure. The bonds and the prefactor are rev-vdW-DF2's, and the prefactor goes with the electronic barrier at 300 °C. The lists of fastest steps rank only scissions, chosen transfers and desorption, and not additions or most other reverse steps, which may be faster.", "cycle": {"simulation": "rev-vdW-DF2's at 400 °C", "outcome": "self-limited growth, with solid MoN favoured", "its mean cycle's balance for each Mo atom, to two figures, without traces but with side reactions, which an endless supply of gas can make huge": "MoCp(CO)2(NO)(g) + 4.2 O2(g) → Mo(s) + 4.6 CO2(g) + 0.25 HCN(g) + 2.2 CO(g) + 2.4 H2(g) + 0.38 N2(g)", "route": "One closed route along that cycle's net flows, for one unit of Mo. Others run beside it, so its net reaction needn't be the balance. On balance this route takes up no NH3.", "net": {"reaction": "MoCp(CO)2(NO)(g) + 3/2 O2(g) → Mo(s) + HCN(g) + 6 CO(g) + 2 H2(g)", "electronic energy, and free energy at 200, 300 and 400 °C with each gas at 1 bar, in eV": {"rev-vdW-DF2": [0.67, -4.65, -5.6, -6.56], "r²SCAN+rVV10": [1.12, -4.2, -5.15, -6.11], "optB88-vdW": [0.31, -5.01, -5.96, -6.91], "RPBE": [-0.06, -5.38, -6.34, -7.29]}, "agreement": "The functionals agree on the sign at 300 °C, where they differ by up to 1.19 eV, or 21% of its mean size.", "by_other_methods": {"about": "Enthalpy at 298 K, partly from measurement. The gases and the solid's free atoms are in each method, in Gaussians, with rev-vdW-DF2's vibrations. The atoms condense by their elements' measured enthalpies of sublimation (CRC Handbook, 2000), and a compound forms from its elements in rev-vdW-DF2. It has no spin–orbit coupling, whose lowering of a heavy atom would put deposition further downhill. No rate or simulation uses it. Against the tabulated enthalpies of 12 reductions of gaseous halides and oxides by H₂, the mean absolute error was 0.46 eV (20% of the mean size) in ωB97M-V, 0.55 (23%) in ωB97M(2) and 0.35 (15%) in CCSD(T). So ωB97M-V missed our pass mark (0.5 eV and 15%). On the 26 reactions by which the slabs' methods were checked, the mean absolute error was 0.72 eV (21% of the mean size) in ωB97M-V, 0.85 (25%) in ωB97M(2) and 0.32 (9.4%) in CCSD(T). On the 3 that burn ligands, the mean absolute error was 1.68 eV (2.7% of the mean size) in ωB97M-V, 1.68 (2.7%) in ωB97M(2) and 0.32 (2.1%) in CCSD(T) (on the 1 that gave a value). No scored case had Rh or Ir.", "enthalpy_at_25_°C_eV": {"CCSD(T)": -3.43, "ωB97M-V": -3.75, "ωB97M(2)": -2.74}}}, "doses": [{"dose": "MoCp(CO)2(NO)", "sum": "MoCp(CO)2(NO)(g) + 3 O* → Mo(s) + HCN(g) + 6 CO(g) + 2 H2(g)", "steps": [{"step": "MoCp(CO)2(NO)(g) → MoCp(CO)2(NO)*", "rev-vdW-DF2": [-6.14, 0.0, 3.7, 3.7, 3.6], "r²SCAN+rVV10": [-6.77, 0.0, 3.7, 3.7, 3.6], "optB88-vdW": [-5.96, 0.0, 3.7, 3.7, 3.6], "RPBE": [-3.51, 0.0, 3.7, 3.7, 3.6]}, {"step": "MoCp(CO)2(NO)* → MoCpN(CO)2* + O*, with no saddle by assumption", "note": "Many starts of MoCp(CO)2(NO)* fell apart as they relaxed on the learned potential PET-MAD, so the simulation lets it split and rejoin with no saddle, beside any path that has one. DFT didn't test that.", "reaction_energy_eV": {"rev-vdW-DF2": -3.84, "r²SCAN+rVV10": -4.08, "optB88-vdW": -3.86, "RPBE": -3.71}}, {"step": "MoCpN(CO)2* → MoCpN(CO)* + CO*", "rev-vdW-DF2": [0.58, 1.05, 2.3, 4.2, 5.6], "r²SCAN+rVV10": [0.51, 1.08, 2.0, 4.0, 5.4], "optB88-vdW": [0.52, 1.01, 2.7, 4.6, 5.9], "RPBE": [0.33, 0.98, 3.0, 4.9, 6.1], "bonds_at_the_saddle": "Mo–C 2.70 Å", "log10_prefactor": 13.5}, {"step": "MoCpN(CO)* → MoCpN* + CO*", "rev-vdW-DF2": [0.7, 0.82, 4.5, 6.0, 7.1], "r²SCAN+rVV10": [0.72, 0.92, 3.4, 5.2, 6.4], "optB88-vdW": [0.74, 0.75, 5.2, 6.7, 7.7], "RPBE": [0.97, 0.97, 4.1, 5.8, 7.0], "bonds_at_the_saddle": "Mo–C 2.83 Å", "log10_prefactor": 13.2}, {"step": "MoCpN* → Mo(Cp)* + N*", "rev-vdW-DF2": [0.36, 0.99, 2.7, 4.6, 5.8], "r²SCAN+rVV10": [0.37, 1.02, 2.4, 4.3, 5.6], "optB88-vdW": [0.39, 0.96, 3.0, 4.8, 6.1], "RPBE": [0.41, 0.93, 3.3, 5.1, 6.3], "bonds_at_the_saddle": "Mo–N 3.02 Å", "log10_prefactor": 13.3}, {"step": "Mo(Cp)* → Mo* + (Cp)*", "rev-vdW-DF2": [-0.03, 0.15, 11.0, 11.3, 11.5], "r²SCAN+rVV10": [-0.05, 0.18, 10.7, 11.1, 11.3], "optB88-vdW": [-0.07, 0.11, 11.4, 11.7, 11.9], "RPBE": [-0.12, 0.11, 11.4, 11.6, 11.8], "bonds_at_the_saddle": "Mo–C 3.27 Å", "log10_prefactor": 12.6}, {"step": "(Cp)* → CHCHCHCHCH*", "rev-vdW-DF2": [-0.53, 0.63, 6.7, 7.8, 8.6], "r²SCAN+rVV10": [-0.61, 0.65, 6.6, 7.7, 8.5], "optB88-vdW": [-0.52, 0.66, 6.4, 7.6, 8.4], "RPBE": [-0.46, 0.69, 6.2, 7.4, 8.2], "bonds_at_the_saddle": "C–C 2.00 Å", "log10_prefactor": 13.4}, {"step": "CHCHCHCHCH* → CHCHCCHCH* + H*", "rev-vdW-DF2": [-0.44, 0.43, 10.5, 11.0, 11.4], "r²SCAN+rVV10": [-0.53, 0.4, 10.7, 11.2, 11.6], "optB88-vdW": [-0.42, 0.48, 9.9, 10.5, 11.0], "RPBE": [-0.38, 0.49, 9.8, 10.5, 10.9], "bonds_at_the_saddle": "C–H 1.54 Å", "log10_prefactor": 14.8}, {"step": "CHCHCCHCH* → CHCHCCH* + CH*", "rev-vdW-DF2": [-0.7, 0.56, 7.8, 8.7, 9.4], "r²SCAN+rVV10": [-0.83, 0.51, 8.3, 9.2, 9.8], "optB88-vdW": [-0.64, 0.67, 6.5, 7.7, 8.6], "RPBE": [-0.72, 0.61, 7.2, 8.2, 9.0], "bonds_at_the_saddle": "C–C 1.90 Å", "log10_prefactor": 13.6}, {"step": "CHCHCCH* → C2H2* + CHC*", "rev-vdW-DF2": [-0.95, 0.41, 8.9, 9.6, 10.1], "r²SCAN+rVV10": [-1.09, 0.4, 9.0, 9.7, 10.2], "optB88-vdW": [-0.95, 0.46, 8.4, 9.2, 9.8], "RPBE": [-0.97, 0.46, 8.4, 9.2, 9.8], "bonds_at_the_saddle": "C–C 1.85 Å", "log10_prefactor": 13.2}, {"step": "C2H2* → CHC* + H*", "rev-vdW-DF2": [-0.03, 1.07, 3.5, 5.3, 6.5], "r²SCAN+rVV10": [-0.08, 1.12, 3.0, 4.8, 6.1], "optB88-vdW": [-0.01, 1.1, 3.2, 5.0, 6.3], "RPBE": [0.01, 1.12, 3.0, 4.9, 6.2], "bonds_at_the_saddle": "C–H 1.69 Å", "log10_prefactor": 14.7}, {"step": "CHC* → C2* + H*", "times": "2", "rev-vdW-DF2": [-0.15, 1.0, 3.8, 5.5, 6.6], "r²SCAN+rVV10": [-0.21, 1.02, 3.6, 5.3, 6.5], "optB88-vdW": [-0.14, 1.05, 3.3, 5.1, 6.3], "RPBE": [-0.1, 1.05, 3.3, 5.0, 6.3], "bonds_at_the_saddle": "C–H 1.39 Å", "log10_prefactor": 14.3}, {"step": "C2* + O* → CCO*", "times": "2", "rev-vdW-DF2": [2.17, 2.7, -15.2, -10.2, -6.7], "r²SCAN+rVV10": [2.36, 2.87, -17.0, -11.7, -8.0], "optB88-vdW": [2.22, 2.74, -15.7, -10.6, -7.0], "RPBE": [1.98, 2.7, -15.2, -10.2, -6.7], "bonds_at_the_saddle": "C–O 1.58 Å", "log10_prefactor": 13.5}, {"step": "CCO* → CO* + C*", "times": "2", "rev-vdW-DF2": [-0.3, 0.84, 4.9, 6.4, 7.5], "r²SCAN+rVV10": [-0.37, 0.89, 4.4, 6.1, 7.2], "optB88-vdW": [-0.3, 0.79, 5.4, 6.9, 7.9], "RPBE": [-0.23, 0.64, 7.0, 8.2, 9.1], "bonds_at_the_saddle": "C–C 1.78 Å", "log10_prefactor": 13.9}, {"step": "CH* → C* + H*", "rev-vdW-DF2": [-0.01, 1.11, 2.3, 4.2, 5.5], "r²SCAN+rVV10": [-0.03, 1.18, 1.5, 3.5, 4.9], "optB88-vdW": [0.04, 1.17, 1.6, 3.6, 5.0], "RPBE": [0.16, 1.24, 0.9, 3.0, 4.5], "bonds_at_the_saddle": "C–H 1.53 Å", "log10_prefactor": 13.9}, {"step": "C* + N* → CN*", "rev-vdW-DF2": [0.51, 1.96, -7.7, -4.1, -1.5], "r²SCAN+rVV10": [0.58, 2.09, -9.1, -5.2, -2.5], "optB88-vdW": [0.52, 1.95, -7.5, -4.0, -1.4], "RPBE": [0.43, 1.84, -6.4, -3.0, -0.6], "bonds_at_the_saddle": "C–N 1.88 Å", "log10_prefactor": 13.2}, {"step": "CN* + H* → HCN*", "rev-vdW-DF2": [0.12, 1.24, 0.5, 2.8, 4.4], "r²SCAN+rVV10": [0.18, 1.32, -0.4, 2.1, 3.8], "optB88-vdW": [0.11, 1.25, 0.4, 2.7, 4.3], "RPBE": [0.08, 1.24, 0.5, 2.8, 4.4], "bonds_at_the_saddle": "C–H 1.65 Å", "log10_prefactor": 13.7}, {"step": "HCN* → HCN(g)", "rev-vdW-DF2": [3.36, 3.36, -18.3, -12.1, -7.8], "r²SCAN+rVV10": [3.65, 3.65, -21.4, -14.7, -10.0], "optB88-vdW": [3.23, 3.23, -16.9, -11.0, -6.8], "RPBE": [2.58, 2.58, -9.9, -5.2, -1.9], "log10_prefactor": 17.4}, {"step": "C* + O* → CO*", "times": "2", "rev-vdW-DF2": [1.73, 2.56, -13.8, -9.0, -5.7], "r²SCAN+rVV10": [1.88, 2.79, -16.1, -11.0, -7.4], "optB88-vdW": [1.71, 2.54, -13.5, -8.8, -5.5], "RPBE": [1.4, 2.42, -12.3, -7.8, -4.7], "bonds_at_the_saddle": "C–O 1.88 Å", "log10_prefactor": 13.5}, {"step": "CO* → CO(g)", "times": "6", "rev-vdW-DF2": [1.97, 1.97, -4.7, -1.1, 1.4], "r²SCAN+rVV10": [2.17, 2.17, -6.7, -2.8, -0.1], "optB88-vdW": [1.91, 1.91, -4.0, -0.5, 1.8], "RPBE": [1.45, 1.45, 0.9, 3.5, 5.3], "log10_prefactor": 16.2}, {"step": "2 H* → H2*, with no saddle by assumption", "times": "2", "note": "Many starts of H2* fell apart as they relaxed on the learned potential PET-MAD, so the simulation lets it split and rejoin with no saddle, beside any path that has one. DFT didn't test that.", "reaction_energy_eV": {"rev-vdW-DF2": 1.01, "r²SCAN+rVV10": 1.13, "optB88-vdW": 0.99, "RPBE": 0.95}}, {"step": "H2* → H2(g)", "times": "2", "rev-vdW-DF2": [0.4, 0.4, 10.5, 11.1, 11.6], "r²SCAN+rVV10": [0.49, 0.49, 9.5, 10.3, 10.9], "optB88-vdW": [0.35, 0.35, 11.0, 11.6, 11.9], "RPBE": [0.21, 0.21, 12.6, 12.8, 13.0], "log10_prefactor": 14.7}, {"step": "Mo* → Mo(s)", "reaction_energy_eV": {"rev-vdW-DF2": -1.12, "r²SCAN+rVV10": -1.18, "optB88-vdW": -1.03, "RPBE": -0.99}}]}, {"dose": "O2", "sum": "3/2 O2(g) → 3 O*", "steps": [{"step": "O2(g) → O2*", "times": "3/2", "rev-vdW-DF2": [-1.65, 0.0, 5.2, 5.1, 5.1], "r²SCAN+rVV10": [-1.42, 0.0, 5.2, 5.1, 5.1], "optB88-vdW": [-1.7, 0.0, 5.2, 5.1, 5.1], "RPBE": [-1.24, 0.0, 5.2, 5.1, 5.1]}, {"step": "O2* → 2 O*, with no saddle by assumption", "times": "3/2", "note": "Many starts of O2* fell apart as they relaxed on the learned potential PET-MAD, so the simulation lets it split and rejoin with no saddle, beside any path that has one. DFT didn't test that.", "reaction_energy_eV": {"rev-vdW-DF2": -6.85, "r²SCAN+rVV10": -7.38, "optB88-vdW": -6.89, "RPBE": -6.29}}]}]}, "competing_reactions": {"fastest_steps_of_each_reactant_and_ligand": {"MoCp(CO)2(NO)*": [{"step": "MoCp(CO)2(NO)* → MoCpN(CO)2* + O*, with no saddle by assumption", "values": "as above"}, {"step": "MoCp(CO)2(NO)* → MoCp(CO)(NO)* + CO*", "rev-vdW-DF2": [-0.04, 0.55, 7.5, 8.5, 9.2], "r²SCAN+rVV10": [-0.13, 0.54, 7.6, 8.6, 9.3], "optB88-vdW": [-0.08, 0.53, 7.6, 8.6, 9.3], "RPBE": [-0.17, 0.59, 7.0, 8.1, 8.9], "bonds_at_the_saddle": "Mo–C 2.58 Å", "log10_prefactor": 13.3}, {"step": "MoCp(CO)2(NO)* → MoCp(CO)2* + NO*", "rev-vdW-DF2": [-0.37, 0.52, 7.4, 8.3, 9.0], "r²SCAN+rVV10": [-0.49, 0.51, 7.4, 8.4, 9.0], "optB88-vdW": [-0.37, 0.53, 7.2, 8.2, 8.9], "RPBE": [-0.38, 0.55, 7.0, 8.0, 8.7], "bonds_at_the_saddle": "Mo–O 2.92 Å", "log10_prefactor": 12.8}, {"step": "MoCp(CO)2(NO)* → MoCp(CO)2(NO)(g)", "rev-vdW-DF2": [6.14, 6.14, -44.8, -33.3, -25.3], "r²SCAN+rVV10": [6.77, 6.77, -51.5, -38.9, -30.0], "optB88-vdW": [5.96, 5.96, -42.8, -31.7, -23.9], "RPBE": [3.51, 3.51, -16.7, -10.2, -5.6], "log10_prefactor": 20.7}], "O2*": [{"step": "O2* → 2 O*", "rev-vdW-DF2": [-6.85, 0.08, 11.6, 11.7, 11.8], "r²SCAN+rVV10": [-7.38, 0.05, 11.9, 12.0, 12.1], "optB88-vdW": [-6.89, 0.08, 11.6, 11.8, 11.9], "RPBE": [-6.29, 0.14, 11.0, 11.2, 11.4], "bonds_at_the_saddle": "O–O 1.30 Å", "log10_prefactor": 12.4}, {"step": "O2* → O2(g)", "rev-vdW-DF2": [1.65, 1.65, -1.2, 1.7, 3.7], "r²SCAN+rVV10": [1.42, 1.42, 1.2, 3.7, 5.4], "optB88-vdW": [1.7, 1.7, -1.8, 1.2, 3.3], "RPBE": [1.24, 1.24, 3.1, 5.3, 6.8], "log10_prefactor": 16.2}], "NH3*": [{"step": "NH3* + N* → NH2* + NH*", "rev-vdW-DF2": [-0.63, 0.58, 7.3, 8.1, 8.7], "r²SCAN+rVV10": [-0.65, 0.62, 7.0, 7.8, 8.4], "optB88-vdW": [-0.62, 0.6, 7.1, 7.9, 8.5], "RPBE": [-0.45, 0.7, 6.1, 7.1, 7.8], "bonds_at_the_saddle": "N–H 1.22 Å, N–H 1.45 Å", "log10_prefactor": 13.2}, {"step": "NH3* → NH2* + H*", "rev-vdW-DF2": [-0.83, 0.76, 5.8, 6.9, 7.7], "r²SCAN+rVV10": [-0.9, 0.78, 5.7, 6.8, 7.6], "optB88-vdW": [-0.82, 0.82, 5.2, 6.4, 7.3], "RPBE": [-0.65, 0.92, 4.1, 5.5, 6.5], "bonds_at_the_saddle": "N–H 1.33 Å", "log10_prefactor": 13.6}, {"step": "NH3* → NH3(g)", "rev-vdW-DF2": [1.12, 1.12, 4.3, 6.2, 7.5], "r²SCAN+rVV10": [1.21, 1.21, 3.3, 5.4, 6.8], "optB88-vdW": [1.12, 1.12, 4.3, 6.2, 7.4], "RPBE": [0.67, 0.67, 9.1, 10.2, 10.8], "log10_prefactor": 16.0}], "(Cp)*": [{"step": "(Cp)* → CHCHCHCHCH*", "values": "as above"}, {"step": "(Cp)* → cyclo[CCHCHCHCH]* + H*", "rev-vdW-DF2": [-0.31, 0.75, 6.2, 7.3, 8.2], "r²SCAN+rVV10": [-0.41, 0.75, 6.2, 7.4, 8.2], "optB88-vdW": [-0.29, 0.8, 5.7, 6.9, 7.8], "RPBE": [-0.27, 0.78, 5.9, 7.1, 8.0], "bonds_at_the_saddle": "C–H 1.51 Å", "log10_prefactor": 14.0}, {"step": "(Cp)* + O* → cyclo[CCHCHCHCH]* + OH*", "rev-vdW-DF2": [0.81, 1.51, -2.2, 0.4, 2.3], "r²SCAN+rVV10": [0.76, 1.51, -2.2, 0.4, 2.3], "optB88-vdW": [0.82, 1.55, -2.6, 0.1, 2.0], "RPBE": [0.83, 1.5, -2.1, 0.5, 2.4], "bonds_at_the_saddle": "C–H 1.58 Å, H–O 1.16 Å", "log10_prefactor": 13.7}], "CO*": [{"step": "CO* → C* + O*", "rev-vdW-DF2": [-1.73, 0.83, 3.9, 5.4, 6.4], "r²SCAN+rVV10": [-1.88, 0.9, 3.1, 4.7, 5.8], "optB88-vdW": [-1.71, 0.82, 4.0, 5.4, 6.4], "RPBE": [-1.4, 1.03, 1.8, 3.6, 4.9], "bonds_at_the_saddle": "C–O 1.88 Å", "log10_prefactor": 12.7}, {"step": "CO* → CO(g)", "values": "as above"}], "NO*": [{"step": "NO* → N* + O*", "note": "Its lowest proposed path had no saddle. Any further barrier is the height of a pose on that path over the lowest one.", "rev-vdW-DF2": [-3.16, 0.0, 13.0, 13.1, 13.1], "r²SCAN+rVV10": [-3.37, 0.0, 13.0, 13.1, 13.1], "optB88-vdW": [-3.22, 0.0, 13.0, 13.1, 13.1], "RPBE": [-3.12, 0.0, 13.0, 13.1, 13.1], "log10_prefactor": 13.1}, {"step": "NO* → NO(g)", "rev-vdW-DF2": [3.82, 3.82, -23.5, -16.5, -11.5], "r²SCAN+rVV10": [3.96, 3.96, -24.9, -17.7, -12.6], "optB88-vdW": [3.8, 3.8, -23.2, -16.2, -11.4], "RPBE": [2.97, 2.97, -14.3, -8.9, -5.1], "log10_prefactor": 17.2}]}, "the_precursor_alone": {"about": "One dose and purge of the precursor on the clean face at 400 °C, in rev-vdW-DF2's simulation.", "gases_given_off_less_taken_up_per_nm2": {"MoCp(CO)2(NO)(g)": -2.1, "CO(g)": 1.9, "H2(g)": 0.34, "N2(g)": 0.014, "HCN(g)": 0.0063}, "left_on_each_nm2": {"O*": 2.4, "MoCpN(CO)*": 1.9, "C2*": 0.4, "C*": 0.21, "N*": 0.11}, "one_of_its_routes": "MoCp(CO)2(NO)(g) → MoCpN(CO)* + CO(g) + O*", "steps": [{"step": "MoCp(CO)2(NO)(g) → MoCp(CO)2(NO)*", "values": "as above"}, {"step": "MoCp(CO)2(NO)* → MoCpN(CO)2* + O*, with no saddle by assumption", "values": "as above"}, {"step": "MoCpN(CO)2* → MoCpN(CO)* + CO*", "values": "as above"}, {"step": "CO* → CO(g)", "values": "as above"}]}, "by_thermodynamics": {"about": "Each reactant's most favourable overall reaction by itself or with the film, whatever its rate, among the calculated solids and this network's gases, by rev-vdW-DF2's free energy at 300 °C.", "MoCp(CO)2(NO)": {"reaction": "33/2 Mo(s) + MoCp(CO)2(NO)(g) → 7 Mo2C(s) + Mo2N(s) + 3/2 MoO2(s) + 5/2 H2(g)", "electronic energy, and free energy at 200, 300 and 400 °C with each gas at 1 bar, in eV": {"rev-vdW-DF2": [-10.91, -11.78, -11.79, -11.84], "r²SCAN+rVV10": [-10.81, -11.68, -11.7, -11.74], "optB88-vdW": [-10.86, -11.73, -11.75, -11.79], "RPBE": [-6.62, -7.49, -7.5, -7.54]}, "agreement": "The functionals agree on the sign at 300 °C, where they differ by up to 4.29 eV, or 40% of its mean size."}, "O2": {"reaction": "Mo(s) + O2(g) → MoO2(s)", "electronic energy, and free energy at 200, 300 and 400 °C with each gas at 1 bar, in eV": {"rev-vdW-DF2": [-6.27, -5.32, -5.13, -4.94], "r²SCAN+rVV10": [-6.48, -5.53, -5.34, -5.15], "optB88-vdW": [-6.56, -5.61, -5.42, -5.23], "RPBE": [-5.19, -4.23, -4.04, -3.86]}, "agreement": "The functionals agree on the sign at 300 °C, where they differ by up to 1.38 eV, or 28% of its mean size."}, "NH3": {"reaction": "2 Mo(s) + NH3(g) → Mo2N(s) + 3/2 H2(g)", "electronic energy, and free energy at 200, 300 and 400 °C with each gas at 1 bar, in eV": {"rev-vdW-DF2": [-0.29, -0.78, -0.82, -0.86], "r²SCAN+rVV10": [-0.12, -0.61, -0.64, -0.69], "optB88-vdW": [-0.35, -0.84, -0.88, -0.92], "RPBE": [0.37, -0.12, -0.16, -0.2]}, "agreement": "The functionals agree on the sign at 300 °C, where they differ by up to 0.72 eV, or 115% of its mean size."}}, "decomposition_in_the_gas": {"method": "Single points in Gaussian bases in our DFT code, on PBE0-D3(BJ) structures, for the single steps that a search with the learned potential OrbMol-v2 found likeliest. Saddles have transition-state theory's rates, and bonds that break without one a ceiling, from rejoining at every collision. The rates are for 10 Pa of the vapour in 100 Pa of N2, and are forward ones alone, so less is lost where the products rejoin. Surfaces, chains and routes of several steps aren't counted, and can be far faster. Against 5 measured rates of silanes' and aluminium alkyls' eliminations at high pressure, the rates were off by a mean factor of 18.1 in ωB97M-V, 19.8 in PBE0-D3(BJ) and 86.0 in r²SCAN-D4. As free-energy barriers, in ωB97M-V, 8 differences between them of over 0.2 eV (0.68 on average) were 29% off, and 100% had the right sign. So ωB97M-V missed our pass mark (tenfold, with differences under 50% off and 85% right in sign). No transition metal's rate was checked, nor the slowing at low pressure. These rates aren't in the simulation.", "MoCp(CO)2(NO)": {"fastest_at_400_°C": "MoCp(CO)2(NO) → MoCp(CO)(NO) + CO", "log10 of a ceiling on the calculated channels' forward rate per second at 200, 300 and 400 °C": {"ωB97M-V": [-3.8, 0.0, 2.7], "PBE0-D3(BJ)": [-7.1, -2.7, 0.4], "r²SCAN-D4": [-8.1, -3.5, -0.3], "ωB97M(2)": [-5.1, -1.0, 1.8], "CCSD(T)": [-4.5, -0.5, 2.2]}}, "O2": {"fastest_at_400_°C": "O2 → 2 O", "log10 of a ceiling on the calculated channels' forward rate per second at 200, 300 and 400 °C": {"ωB97M-V": [-48.3, -38.7, -32.0], "PBE0-D3(BJ)": [-49.1, -39.4, -32.5], "r²SCAN-D4": [-51.4, -41.2, -34.1], "ωB97M(2)": [-47.9, -38.4, -31.7], "CCSD(T)": [-45.8, -36.6, -30.2]}}, "NH3": {"fastest_at_400_°C": "NH3 → NH2 + H", "log10 of a ceiling on the calculated channels' forward rate per second at 200, 300 and 400 °C": {"ωB97M-V": [-38.2, -29.6, -23.6], "PBE0-D3(BJ)": [-36.8, -28.6, -22.7], "r²SCAN-D4": [-36.3, -28.1, -22.3], "ωB97M(2)": [-38.4, -29.8, -23.8], "CCSD(T)": [-37.9, -29.4, -23.5]}}}}, "simulated_growth": {"about": "Simulated every 25 °C. Growth is the metal's atoms a nm² in the last cycle, and counts from 0.15. It's unlimited, as in chemical vapour deposition, if it's over 30 or if a dose of the precursor by itself still deposits over a quarter as much after 200 to 1,900 s of it, on the shared steps, which lack any traps or routes that this cycle's add. That deposit may then still be changing, by tenfold or more. What one reactant deposits otherwise is named at about that share, and etching is a net loss of the metal. Such rates assume an endless supply of gas. Self-limited growth needn't be saturated, since the cycle may clear the residues that stop a reactant by itself. A window is where growth is self-limited, the metal's share of the deposit is within 9 at.% of the film's, the precursor doesn't go on depositing with its residues, and no foreign solid is named. One is named only if it's favoured at the end of every dose (in unlimited growth, of the precursor's), among the elements and the incomplete set of compounds, nearly all binary, that were calculated. The face also has to hold over one atom a nm² of each of its foreign elements, even if only in whole ligands, so a solid may be favoured within a window too. Of several, the one that gains most for each of its atoms is named, though another may be more stable. Where the cycles swing, and no solid passes that test in all of them, one that passes it in over half of them is named. Wherever growth passed those tests as self-limited, up to five cycles were also run with the precursor's dose 100 times as long, and likewise with that of any co-reactant with Al or Zn. The precursor's part of a deposit is its metal, and that co-reactant's is all the rest. Unless that part was then under 4.5 atoms a nm², or under 7.5 times the usual growth, whole runs followed with the dose 10 and 100 times as long, and one that swings gives its mean. A rise from one length to the next is steep if each usual dose's length adds over 0.15 atoms a nm², and over a quarter of the usual growth. Growth doesn't count as self-limited where that part passes 45 atoms a nm² (80 for the precursor on a metal, with a co-reactant of Si or B, or with one of Al or Zn where the precursor alone deposits under 0.15) with or after a steep rise, even if it then levels off. Where the hundredfold dose gave under 45, but over 13.5 and over 22.5 times the usual growth, a dose 1,000 times as long was run too, which counts only if its own rise is steep. All those runs start from the clean face, which a longer dose can poison sooner, so a rise can be missed. The amounts are given up to 400 °C, and not for the further runs. All four functionals put every checked deposition from a halide, a carbonyl or RuO4 too far uphill, by about half of its enthalpy's mean size, so a lack of growth, or etching, may be false even where they agree.", "doubt": "The precursor's carbon has no sink in the model's main runs, so any that stays shuts the face, and limits the growth by assumption. A lack of deposition by the precursor alone, or a window's upper end, is therefore no sign that it's stable. In the other limit, if its carbon can also become graphite with no barrier, which may be too easy, the precursor alone first goes on depositing at 575 °C in rev-vdW-DF2. Only bare C atoms and chains become graphite, so any other fragments can jam the face, and delay that by over 100 K. At 400 °C in rev-vdW-DF2; 375 to 400 and 450 °C in optB88-vdW; 375 °C in RPBE the cycles don't settle, but swing, and their mean is given. Such swings need the model's uniform layer, and may not be real. Near or below the simulated amounts of O*, DFT's layers rebuild the face or react, so their saturation is unsure, and a real face may go on reacting.", "rev-vdW-DF2": {"outcomes": {"50 to 350 °C": "no growth of Mo, with solid MoO2 favoured", "375 °C": "self-limited growth, with solid MoO2 favoured", "400 to 425 °C": "self-limited growth, with solid MoN favoured", "450 to 475 °C": "self-limited growth, with solid MoO2 favoured", "500 °C": "self-limited growth, with solid MoN favoured", "525 to 650 °C": "self-limited growth"}, "°C": [100, 150, 200, 250, 300, 350, 400], "Mo in a cycle": [0, 0, 0, 0, 0, 0.038, 0.32], "Mo from the precursor alone, with no sink for its carbon": [0, 0, 0, 0, 0, 0, 0], "Mo from the precursor alone, if its residues can form solids, and its carbon graphite, with no barrier": [0, 0, 0, 0, 0, 0, 0], "where_the_layer_swings_from_cycle_to_cycle_so_that_the_last_ones'_mean_is_given": "400 to 425 °C", "C left in broken ligands by its first dose": [0, 0, 0, 0, 0.03, 0.19, 1.0], "at_350_°C_where_the_cycles_give_no_growth": {"left_on_each_nm2": {"MoCp(NO)*": 2.2, "MoCpN(CO)*": 0.44}, "most_limiting_step": "None was confirmed. Making H2* → H2(g) ten times faster both ways raises the growth a few cycles later from 0.038 to 1.9, the most of 39 tried that pile up no residue, but that gain fades. Over the last 20 of 200 more cycles the mean growth is 0.082 with that haste, and 0.038 without. No other step was followed so long."}}, "r²SCAN+rVV10": {"outcomes": {"50 to 300 °C": "no growth of Mo, with solid MoO2 favoured", "325 to 400 °C": "self-limited growth, with solid MoO2 favoured", "425 °C": "no growth of Mo, with solid MoO2 favoured", "450 to 475 °C": "self-limited growth, with solid MoN favoured", "500 °C": "no growth of Mo, with solid MoO2 favoured", "525 to 550 °C": "self-limited growth, with solid MoO2 favoured", "575 to 650 °C": "self-limited growth"}, "°C": [100, 150, 200, 250, 300, 350, 400], "Mo in a cycle": [0, 0, 0, 0, 0, 0.3, 0.78], "Mo from the precursor alone, with no sink for its carbon": [0, 0, 0, 0, 0, 0, 0], "Mo from the precursor alone, if its residues can form solids, and its carbon graphite, with no barrier": [0, 0, 0, 0, 0, 0, 0], "earlier_cycles_that_did_grow_where_the_last_doesn't,_if_ten_or_more": {"300 °C": 13}, "where_the_layer_swings_from_cycle_to_cycle_so_that_the_last_ones'_mean_is_given": "325 and 450 to 500 °C", "C left in broken ligands by its first dose": [0, 0, 0, 0, 0.0051, 0.04, 0.24], "at_300_°C_where_the_cycles_give_no_growth": {"left_on_each_nm2": {"MoN(CO)*": 3.4, "MoCpN(CO)*": 0.23}, "most_limiting_step": "MoCpN(CO)* → MoCpN* + CO*, in the dose and purge of NH3. Its barrier on the bare face is 0.92 eV. Made ten times faster both ways, it raises the growth a few cycles later from 1.3e-06 to 1.3e-05, the most of 1 tried that pile up no residue. Over the last 20 of 200 more cycles the mean growth is 3.2e-05 with that haste, and 6e-07 without."}}, "optB88-vdW": {"outcomes": {"50 to 325 °C": "no growth of Mo, with solid MoO2 favoured", "350 °C": "self-limited growth, with solid MoO2 favoured", "375 °C": "self-limited growth, with solid MoN favoured", "400 °C": "no growth of Mo, with solid MoO2 favoured", "425 °C": "self-limited growth, with solid MoO2 favoured", "450 °C": "self-limited growth", "475 °C": "self-limited growth, with solid MoO2 favoured", "500 °C": "self-limited growth, with solid MoN favoured", "525 to 650 °C": "self-limited growth"}, "°C": [100, 150, 200, 250, 300, 350, 400], "Mo in a cycle": [0, 0, 0, 0, 0, 1.3, 0.11], "Mo from the precursor alone, with no sink for its carbon": [0, 0, 0, 0, 0, 0, 0], "Mo from the precursor alone, if its residues can form solids, and its carbon graphite, with no barrier": [0, 0, 0, 0, 0, 0, 0], "still_changing_in_the_last_cycle": "325 °C", "where_the_layer_swings_from_cycle_to_cycle_so_that_the_last_ones'_mean_is_given": "375 to 450 °C", "C left in broken ligands by its first dose": [0, 0, 0, 0, 0.039, 0.21, 0.89], "at_325_°C_where_the_cycles_give_no_growth": {"most_limiting_step": "MoN(CO)* + (Cp)* → MoCpN(CO)*, in the dose and purge of MoCp(CO)2(NO). Its barrier on the bare face is 1.13 eV. Made ten times faster both ways, it raises the growth a few cycles later from 0.0038 to 0.0057, the most of 1 tried that pile up no residue. Over the last 20 of 200 more cycles the mean growth is 0.0037 with that haste, and 0.0016 without."}}, "RPBE": {"outcomes": {"50 to 350 °C": "no growth of Mo, with solid Mo4O11 favoured", "375 °C": "self-limited growth, with solid MoN favoured", "400 to 425 °C": "self-limited growth, with solid Mo4O11 favoured", "450 to 650 °C": "self-limited growth"}, "°C": [100, 150, 200, 250, 300, 350, 400], "Mo in a cycle": [0, 0, 0, 0, 0, 0, 2.2], "Mo from the precursor alone, with no sink for its carbon": [0, 0, 0, 0, 0, 0, 0], "Mo from the precursor alone, if its residues can form solids, and its carbon graphite, with no barrier": [0, 0, 0, 0, 0, 0, 0], "where_the_layer_swings_from_cycle_to_cycle_so_that_the_last_ones'_mean_is_given": "375 °C", "C left in broken ligands by its first dose": [0, 0, 0, 0.0097, 0.096, 0.54, 2.1], "at_350_°C_where_the_cycles_give_no_growth": {"left_on_each_nm2": {"O*": 14, "MoCpN*": 2.0, "MoCpN(CO)*": 0.38}, "most_limiting_step": "None was confirmed. Making CO* → CO(g) ten times faster both ways raises the growth a few cycles later from 0.0008 to 0.0082, the most of 1 tried that pile up no residue, but that gain fades. Over the last 20 of 200 more cycles the mean growth is 0.0014 with that haste, and 0.028 without. No other step was followed so long."}}, "rev-vdW-DF2, if every adsorbate crowds every other": {"50 to 650 °C": "no growth of Mo, with solid MoO2 favoured"}}, "one_simulated_cycle": {"about": "The mean of the last 44 of the 100 cycles, which swing, of rev-vdW-DF2's simulation at 400 °C, on each nm². Only the largest amounts are given.", "doses": [{"dose": "MoCp(CO)2(NO)", "gases_given_off_less_taken_up": {"CO(g)": 0.66, "H2(g)": 0.65, "CO2(g)": 0.34, "MoCp(CO)2(NO)(g)": -0.32, "N2(g)": 0.098, "HCN(g)": 0.077, "O2(g)": 0.021}, "left_after_its_purge": {"O*": 15, "CN*": 6.0, "C2*": 0.32, "C*": 0.25, "MoCpN(CO)*": 0.14, "MoN(CO)*": 0.084}}, {"dose": "O2", "gases_given_off_less_taken_up": {"O2(g)": -1.4, "CO2(g)": 1.1, "H2(g)": 0.12, "N2(g)": 0.023, "CO(g)": 0.014}, "left_after_its_purge": {"O*": 15, "CN*": 6.0, "MoN(CO)*": 0.13, "MoCpN*": 0.081}}, {"dose": "NH3", "gases_given_off_less_taken_up": {"O2(g)": 0.032, "CO(g)": 0.026}, "left_after_its_purge": {"O*": 15, "CN*": 6.0, "MoN(CO)*": 0.11, "MoCpN*": 0.08}}]}, "simulated_window_up_to_400_°C": {"rev-vdW-DF2": "none", "r²SCAN+rVV10": "none", "optB88-vdW": "none", "RPBE": "none", "agreement": "No functional has one.", "rev-vdW-DF2, if every adsorbate crowds every other": "none", "self-limited growth, without the window's other conditions": {"rev-vdW-DF2": "375 to 400 °C", "r²SCAN+rVV10": "325 to 400 °C", "optB88-vdW": "350 to 375 °C", "RPBE": "375 to 400 °C"}}}